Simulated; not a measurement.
{"formula": "Ba6Pt3Bi", "space_group": "P2_1/m", "property": "plasma frequency and Fermi velocity", "method": {"name": "r²SCAN", "program": "The DFT code and BoltzTraP2 26.3.1", "known_error": "In our tests on 28 metals, its plasma frequencies missed the measured ones by 13% in the median and were mostly too high, most of all in the magnets Fe and FeSn, at 1.7 and 2.6 times the measured."}, "notes": ["BoltzTraP2 interpolated the bands from 576 irreducible k-points. The sums over the Fermi surface are at 300 K, without spin–orbit coupling. The plasma frequency is Drude's, unscreened. All electrons are taken to have one mean free path λ, which isn't calculated. Correlations that make electrons heavier are left out."], "structure": {"cell": {"a": 12.916, "b": 4.762, "c": 13.345, "beta": 108.14}, "sites": [["Ba", "2e", 0.0319, 0.25, 0.3944], ["Ba", "2e", 0.1044, 0.25, 0.9424], ["Ba", "2e", 0.3691, 0.25, 0.5384], ["Ba", "2e", 0.5782, 0.25, 0.9117], ["Ba", "2e", 0.7109, 0.25, 0.241], ["Ba", "2e", 0.7822, 0.25, 0.7371], ["Pt", "2e", 0.048, 0.25, 0.164], ["Pt", "2e", 0.3407, 0.25, 0.9152], ["Pt", "2e", 0.8166, 0.25, 0.5018], ["Bi", "2e", 0.4468, 0.25, 0.2991]], "relaxed_in": "r²SCAN", "starting_structure": "a calculated one from the Alexandria database"}, "values": {"plasma_frequency_eV": 1.4, "rms_fermi_velocity_1e5_m_per_s": 2.47, "resistivity_times_mean_free_path_1e-16_ohm_m2": 66.1, "lowest_plasma_frequency_eV": 1.14, "highest_plasma_frequency_eV": 1.7, "resistivity_times_mean_free_path_along_best_axis_1e-16_ohm_m2": 45.8, "resistivity_times_mean_free_path_along_worst_axis_1e-16_ohm_m2": 98.1}, "ground_state": {"method": "r²SCAN", "program": "dft", "energy_above_hull_meV_per_atom": 37, "magnetic_order": "none"}, "notes_on_the_results": {"notes": ["The plasma frequency is 1.70 eV along b, 1.31 at 2° from a and 1.14 at 2° from the normal to the ab plane, with a root mean square of 1.40. On their own k-mesh, these sums have 0.48 states per eV and atom at the Fermi level.", "The resistivity times λ is 45.8 × 10⁻¹⁶ Ω m² along b, 74.9 at 7° from a and 98.1 at 7° from the normal to the ab plane, with a harmonic mean of 66.1."]}, "run_times": {"this_property": ["r²SCAN single point with band energies, 7 runs (20 atoms, 60 k-points): from 16 s (bands at 30 k-points) to 3.0 min (bands at 576 k-points) on 16 vCPUs, summing to 10 min.", "BoltzTraP2, band interpolation and Boltzmann transport, 4 runs (20 atoms, 7 bands): from 2 s (30 irreducible k-points) to 3 s (576 irreducible k-points) on 4 vCPUs (AMD EPYC), summing to 9 s.", "Together these used 2.7 vCPU-hours."]}}